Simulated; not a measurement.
{"formula": "NaAgTc2O8", "space_group": "P-3m1", "property": "spin–orbit splittings at the band edges", "method": {"name": "r²SCAN with spin–orbit coupling", "program": "dft", "known_error": "In our tests on 11 semiconductors with no atom heavier than tellurium, r²SCAN's split-off energies were typically 5% under the measured ones (in Carrier and Wei, arXiv:cond-mat/0403409), while its gaps are usually too narrow, and its spin splittings have had only one test against measurement (Sakano et al., arXiv:1205.3005)."}, "notes": ["The bands, and so the gap, were made self-consistent with spin–orbit coupling, with no atom moved.", "The crystal has an inversion, which with time reversal keeps every level twofold, so no band's spins are split.", "The remaining notes are on the crystal's structure and ground state.", "r²SCAN puts Cu's and Ag's filled d levels too high, so such a compound's gap is typically 0.8 to 1.5 eV too narrow, and can close."], "structure": {"cell": {"a": 5.907, "c": 6.639}, "sites": [["Na", "1a", 0, 0, 0], ["Ag", "1b", 0, 0, 0.5], ["Tc", "2d", "1/3", "2/3", 0.1798], ["O", "2d", "1/3", "2/3", 0.9242], ["O", "6i", 0.1731, 0.8269, 0.2608]], "relaxed_in": "r²SCAN", "starting_structure": "a calculated one from the Alexandria database"}, "values": {"r²SCAN_gap_without_the_coupling_eV": 2.36, "r²SCAN_gap_with_the_coupling_eV": 2.27, "valence_top_at": "A", "conduction_bottom_at": "L", "valence_spin_splitting_meV": 0, "valence_spin_splitting_coefficient_α_eV_Å": 0, "conduction_spin_splitting_meV": 0, "conduction_spin_splitting_coefficient_α_eV_Å": 0}, "ground_state": {"method": "r²SCAN", "program": "dft", "energy_above_hull_meV_per_atom": 40, "magnetic_order": "none"}, "notes_on_the_results": {"notes": ["Without the coupling, neither edge is a threefold level that lies clear of the other bands, so no split-off energy is given."]}, "run_times": {"this_property": ["r²SCAN+SOC single point with band energies (12 atoms, 4×4×4 k-mesh, with a search for the band edges over many further k-points): 8 s on 16 vCPUs (Intel Xeon)."]}}